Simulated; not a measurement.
{"formula": "NaTl2InCl4", "space_group": "P2/m", "property": "relaxed structure and formation energy", "method": {"name": "r²SCAN+rVV10", "program": "our DFT code"}, "notes": ["A learned potential took the relaxation's first steps, and DFT finished it. No distortion of lower symmetry was looked for, except any that an order of spins or orbitals brings, so the crystal may be unstable against one.", "The values with spin–orbit coupling rest on a further run, with no atom moved. All the others leave it out. In our tests on six compounds, our DFT code and VASP differed by 0.01 eV per atom on average in the coupling's effect on the formation energy.", "The hull is built from a list of measured and predicted phases of these elements, in the same method. Most of those were relaxed by a learned potential and then loosely by DFT, which in a few left the potential's cell as it was.", "Without spin–orbit coupling, which lowers free atoms of Tl, Pb, Bi and Po, the cohesive energy is too high.", "A label such as Tl1 counts that element's sites, in the structure's order.", "The formation energy is relative to bcc Na, hcp Tl, fcc In and Cl₂ molecules.", "Our list of phases has no other structure of this formula, so none was compared.", "Without spin–orbit coupling, the gap in r²SCAN+rVV10 of a halide of Tl or Pb is typically about 10% too narrow.", "With spin–orbit coupling a gap in r²SCAN+rVV10 is usually too narrow, so it needn't be nearer the real one than the gap without."], "values": {"formation_energy_eV_per_atom": -1.33, "energy_above_hull_meV_per_atom": 76, "cohesive_energy_eV_per_atom": 3.05, "band_gap_eV": 1.55, "gap_is_direct": false, "least_direct_gap_eV": 1.59, "density_g_per_cm3": 4.86, "volume_Å3_per_atom": 29.39, "magnetic_order": "none", "formation_energy_with_spin_orbit_eV_per_atom": -1.284, "band_gap_with_spin_orbit_eV": 1.39, "least_direct_gap_with_spin_orbit_eV": 1.43, "dimensions_of_bonding": 3, "is_polar": false, "nearest_neighbours_Å": {"Na–Cl": 2.87, "In–Cl": 3.08, "Tl–Cl": 3.1}, "neighbours": {"Na": "6 Cl (2 at 2.87 and 4 at 2.92 Å) [NaCl₆ octahedron, angles 86 to 94°]", "Tl1": "6 Cl (2 at 3.10 and 4 at 3.11 Å) [TlCl₆ octahedron, angles 84 to 96°]", "Tl2": "6 Cl (4 at 3.26 and 2 at 3.30 Å) [TlCl₆ octahedron, angles 82 to 98°]", "In": "6 Cl at 3.08 Å [InCl₆ octahedron, angles 82 to 98°]", "Cl1": "1 Na at 2.87 Å, 2 In at 3.08 Å and 3 Tl (2 at 3.11 and 1 at 3.30 Å)", "Cl2": "2 Na at 2.92 Å, 1 In at 3.08 Å and 3 Tl (1 at 3.10 and 2 at 3.26 Å)"}, "lowest_mixture_of_other_formulas": [{"formula": "Tl3InCl6", "space_group": "P4_2/m", "share_of_atoms": 0.417, "formation_energy_eV_per_atom": -1.358, "structure_is_by_analogy": true}, {"formula": "NaCl", "space_group": "Fm-3m", "share_of_atoms": 0.25, "formation_energy_eV_per_atom": -2.147, "structure_is_from": "the Materials Project"}, {"formula": "TlCl", "space_group": "Pm-3m", "share_of_atoms": 0.25, "formation_energy_eV_per_atom": -1.214, "structure_is_from": "the Materials Project"}, {"formula": "In", "share_of_atoms": 0.083}], "energy_above_that_mixture_meV_per_atom": 76}, "structure": {"cell": {"a": 7.559, "b": 4.283, "c": 7.656, "beta": 108.43}, "sites": [["Na", "1a", 0, 0, 0], ["Tl", "1e", 0.5, 0.5, 0], ["Tl", "1g", 0.5, 0, 0.5], ["In", "1f", 0, 0.5, 0.5], ["Cl", "2m", 0.2305, 0, 0.7651], ["Cl", "2n", 0.2228, 0.5, 0.2248]], "relaxed_in": "r²SCAN+rVV10", "before_relaxation": {"source": "a calculated one from the Alexandria database", "space_group": "P2/m", "cell": {"a": 7.723, "b": 4.436, "c": 7.758, "beta": 109.02}, "sites": [["Na", "1a", 0, 0, 0], ["Tl", "1e", 0.5, 0.5, 0], ["Tl", "1g", 0.5, 0, 0.5], ["In", "1f", 0, 0.5, 0.5], ["Cl", "2m", 0.2321, 0, 0.7633], ["Cl", "2n", 0.226, 0.5, 0.2282]]}}, "notes_on_the_results": {"notes": ["Through its 6 Cl, Na shares edges with 2 Na, 6 Tl and 4 In, and corners with 6 Tl. Through its 6 Cl, Tl1 shares edges with 4 Na, 6 Tl and 2 In, and corners with 6 In. Through its 6 Cl, Tl2 shares edges with 2 Na, 6 Tl and 4 In, and corners with 6 Na. Through its 6 Cl, In shares edges with 4 Na, 6 Tl and 2 In, and corners with 6 Tl.", "No moments survive from a start with parallel spins.", "The band gap is indirect, from Γ to the zone-boundary point k = (0.5, 0.5, −0.5). The least direct gap lies at the zone-boundary point k = (0.5, 0.5, −0.5). Here k is in the reciprocal axes of the conventional cell."], "on_the_method": {"known_error": "On compounds with a large volume per atom in our tests, it missed measured formation enthalpies by 0.06 eV per atom and volumes by 1.7% on average. Its competing phases and elements may have used any of our builds. Put on one zero, their energies agreed within 0.13 meV per atom in nine of ten, but about one magnetic run in fifty ended in another state."}}, "run_times": {"relaxation_and_ground_state": ["The learned potential PET-MAD, first guess at the structure, which DFT may not use (8 atoms): 12 s on 4 vCPUs (AMD EPYC).", "Our DFT code, r²SCAN+rVV10 single point, 2 runs (8 atoms): 8 s (32 k-points) and 11 s (36 k-points, spin-polarised) on 4 vCPUs (Intel Xeon).", "Our DFT code, r²SCAN+rVV10 relaxation (8 atoms, 36 k-points, 6 steps): 15 s on 4 vCPUs (Intel Xeon).", "Our DFT code, r²SCAN+rVV10 relaxation (8 atoms, 168 k-points, 4 steps): 15 s on 16 vCPUs (Intel Xeon).", "Our DFT code, r²SCAN+rVV10 single point with band energies (8 atoms, 48 k-points, bands at 109 k-points): 10 s on 16 vCPUs (Intel Xeon).", "Our DFT code, r²SCAN+rVV10 single point with band energies, 2 runs (8 atoms, 48 k-points): 8 s (bands at 28 k-points) and 11 s (bands at 22 k-points) on 4 vCPUs (Intel Xeon).", "Our DFT code, r²SCAN+rVV10+SOC single point with band energies, 2 runs (8 atoms, 32 k-points): 6 s (bands at 11 k-points) and 12 s (with a search for the band edges over many further k-points) on 16 vCPUs (Intel Xeon).", "Together these used 16 vCPU-minutes."]}}